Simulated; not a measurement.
{"material": "amorphous SiO₂/largely crystalline HfO₂ with an oxide layer of 75% Rb and 25% Nb", "family": "dipole layers between amorphous silica and largely crystalline hafnia", "design": {"dopant": "Nb", "codopant": "Rb", "share": 75}, "added_cations_1e14_per_cm2": {"Nb": 1.81, "Rb": 5.44}, "method": "Learned potentials made this structure. NEP89 quenched the two films, and PET-MAD relaxed them, and then, with every mass set to 25 u, melted the middle of the stack at 5000 K, held it at 3200 K for 4.5 ps, cooled it to 1400 K in 9 ps and then to 100 K, and relaxed it. r²SCAN at 500 eV (PAW, Γ point, dipole correction) then relaxed it for up to 12 steps, towards 0.12 eV/Å. Atoms tagged 0 stayed where the potentials put them, and those tagged 2 moved as one body. The undoped stacks' and crystalline oxides' values were calculated beforehand in the DFT code, with the same PAW files. A threshold shift is the vacuum step of a blank, which is the same stack with a layer of HfO₂, less this stack's.", "check_against_measurements": "This method missed its check: for six elements, differences between mean shifts were 0.32 V off, where 0.25 was allowed and predicting no change gives 0.44. That supports a large change's direction, and not its size. The other quantities are unchecked. No measured shift was compared for Nb. No measured shift was compared for Rb.", "limits": "There is no silicon channel, gate metal or fixed charge, and the layer was put at the interface by hand. The potentials have no explicit long-range electrostatics. PET-MAD's energies favour large dipoles more than r²SCAN's do, so it probably exaggerates differences between layers. The slab's free faces can set its gap. The melt's height is fixed by an assumed volume for each oxide, which the added thickness mostly repeats.", "note": "This is one small glass. Its step scatters from glass to glass by 0.6 to 1.2 V, depending on the layer, so only the mean of many is a prediction. A state's shares are as the DFT code divides it among the atoms, and another division would give other shares.", "zero_of_the_shifts": "The blank only adds HfO₂ to HfO₂, which should shift nothing, yet its vacuum step lies 0.26 ± 0.05 V from that of the stack with no layer, for an unknown cause. So the zero of these shifts is unsure by about that much, and those from the blank were mostly more negative than the measured ones.", "threshold_shift_of_all_cells_V": {"mean": -1.664, "standard_error": 0.115, "cells": 126, "mean_from_the_stack_with_no_layer": -1.396}, "r2SCAN": {"vacuum_step_hafnia_less_silica_eV": 2.243, "slab_gap_eV": 0.29, "highest_filled_state_shares": {"O": 0.94, "Si": 0.0, "Hf": 0.04, "Rb": 0.02, "Nb": 0.0}, "lowest_empty_state_shares": {"O": 0.69, "Si": 0.26, "Hf": 0.0, "Rb": 0.05, "Nb": 0.0}, "threshold_shift_V": -3.472, "largest_force_left_eV_per_angstrom": 3.105, "dopants": {"Nb": {"effective_coordination_number": 5.5, "oxygen_bond_angstrom": 1.988, "share_of_its_oxygens_on_Si": 0.0, "share_of_its_oxygens_on_Hf": 0.83}, "Rb": {"effective_coordination_number": 4.51, "oxygen_bond_angstrom": 2.8, "share_of_its_oxygens_on_Si": 0.43, "share_of_its_oxygens_on_Hf": 0.48}}, "Si_O_Si_bridges": 48, "oxygens_on_one_Si": 0, "O_O_bonds": 0}, "structure_from_the_learned_potentials": {"cell_angstrom": [10.5, 10.5, 30.0], "elements": "O Si O O Si Si O O O O O Si O Si O Si O O Si O O O O Si Si O Si O Si O Si O O O Si Si O O Si O O O Si O Si O Si Si Si O O O Si Si O O O Si O O O O O O O Si O O O O O O O O O Hf Hf O O O O O O O O Hf O O O O O O O Hf O O O O O O Hf Hf O O O O Hf O Hf Hf O O O Hf Hf O O O O Hf O O O Hf O Hf O O O Hf Hf Hf O Hf O Hf O Hf Hf Hf Hf O O Hf O O O Rb O Rb Rb Nb O Rb O O Nb Rb Rb O", "tags": "1000001100100110001011011011110010101011100100010011000011100010000010102122111222221221122212122111122111111221111212211121222222222211112211111111111111111111", "positions_angstrom": [[8.44, 9.446, 9.863], [5.124, 1.172, 6.451], [5.323, 3.706, 8.789], [8.865, 1.651, 6.154], [7.66, 2.62, 6.673], [10.136, 1.412, 7.124], [7.802, 1.328, 12.577], [3.759, 0.418, 10.61], [8.237, 4.099, 6.42], [4.528, 6.225, 8.795], [0.335, 8.448, 12.488], [8.641, 9.618, 8.281], [7.549, 8.554, 5.429], [3.563, 0.906, 12.143], [3.091, 2.451, 12.151], [0.167, 6.698, 8.815], [8.772, 8.165, 7.579], [3.753, 8.69, 9.256], [2.845, 9.994, 9.629], [9.89, 0.076, 8.002], [9.95, 4.263, 10.417], [5.063, 0.973, 12.797], [0.75, 8.021, 8.019], [9.826, 7.36, 11.812], [1.037, 9.89, 12.066], [2.434, 0.303, 8.315], [7.339, 8.708, 10.775], [8.24, 7.775, 11.764], [2.379, 3.489, 11.148], [3.366, 4.35, 10.221], [5.025, 7.752, 8.839], [9.002, 6.321, 5.61], [6.212, 1.847, 10.54], [10.246, 2.674, 8.152], [9.326, 1.655, 12.112], [6.013, 2.256, 8.986], [10.398, 0.489, 12.472], [3.163, 4.462, 7.392], [10.36, 2.808, 9.741], [1.486, 4.48, 12.085], [6.506, 9.811, 11.563], [3.552, 1.296, 6.071], [1.809, 5.321, 7.089], [2.436, 10.398, 12.814], [9.44, 5.14, 6.639], [1.423, 5.681, 8.642], [2.34, 0.419, 6.705], [10.368, 4.449, 12.018], [8.935, 7.883, 5.97], [7.305, 10.165, 7.556], [1.48, 9.702, 10.508], [9.765, 3.11, 12.709], [4.047, 4.688, 8.784], [1.264, 8.144, 6.47], [5.156, 1.198, 8.089], [0.493, 4.634, 6.369], [6.272, 7.815, 9.924], [6.404, 0.894, 11.863], [9.368, 1.762, 10.484], [9.471, 5.82, 8.116], [0.996, 1.225, 6.299], [10.416, 8.448, 5.566], [9.836, 5.893, 12.54], [2.024, 6.709, 6.223], [6.22, 2.295, 5.961], [6.49, 9.203, 6.508], [7.465, 2.416, 8.277], [5.609, 8.139, 7.364], [10.275, 7.119, 10.29], [2.268, 9.375, 6.182], [1.395, 2.582, 10.216], [5.518, 10.246, 5.773], [4.454, 5.036, 24.521], [0.387, 3.323, 19.22], [6.938, 10.285, 22.753], [8.413, 3.285, 24.14], [9.563, 6.869, 20.394], [5.635, 8.684, 20.917], [0.619, 6.893, 18.964], [1.688, 3.282, 22.754], [4.456, 8.534, 24.518], [6.935, 3.286, 22.758], [9.661, 3.294, 22.553], [4.456, 1.535, 24.518], [5.541, 4.973, 20.905], [5.823, 5.036, 23.048], [4.414, 10.287, 22.561], [5.783, 3.247, 19.032], [0.792, 4.848, 17.178], [1.688, 6.782, 22.757], [2.014, 1.53, 24.568], [9.708, 1.537, 24.506], [0.338, 1.405, 20.887], [0.575, 5.032, 23.04], [0.308, 8.573, 20.931], [7.268, 8.536, 24.569], [2.013, 5.03, 24.57], [2.867, 0.0, 18.808], [9.227, 3.683, 15.561], [5.53, 1.502, 20.917], [1.566, 1.539, 19.192], [0.578, 8.531, 23.037], [4.41, 6.787, 22.562], [8.287, 8.53, 20.739], [8.142, 6.947, 18.862], [3.011, 1.548, 20.752], [6.798, 1.414, 18.911], [4.388, 6.463, 15.386], [4.741, 6.919, 17.177], [0.578, 1.531, 23.036], [7.269, 1.534, 24.568], [3.339, 6.09, 18.591], [5.556, 10.283, 18.982], [9.502, 10.228, 20.384], [4.216, 3.218, 20.413], [2.014, 8.533, 24.568], [6.195, 5.45, 17.284], [6.937, 6.785, 22.758], [1.691, 10.283, 22.751], [1.666, 4.995, 19.16], [6.909, 1.447, 17.021], [8.292, 5.089, 20.657], [9.707, 5.038, 24.514], [9.366, 3.4, 20.473], [9.708, 8.534, 24.509], [8.414, 6.783, 24.141], [4.408, 3.29, 22.563], [9.661, 6.786, 22.552], [7.266, 5.035, 24.571], [3.159, 3.281, 24.147], [8.415, 10.284, 24.138], [5.826, 1.534, 23.046], [9.664, 10.286, 22.552], [3.161, 10.281, 24.144], [2.882, 8.25, 17.242], [6.826, 5.074, 19.138], [2.982, 4.944, 20.799], [4.123, 6.61, 20.501], [3.16, 6.781, 24.147], [5.826, 8.536, 23.046], [4.181, 10.34, 20.446], [8.375, 1.645, 20.258], [0.33, 5.142, 20.888], [1.805, 8.64, 18.835], [5.677, 6.854, 19.299], [8.5, 3.779, 18.433], [2.852, 3.199, 18.83], [4.455, 10.425, 16.471], [3.106, 8.417, 20.364], [5.866, 3.507, 15.685], [1.842, 6.452, 15.258], [10.041, 3.458, 17.15], [0.345, 10.153, 18.837], [8.405, 6.523, 16.266], [0.51, 1.855, 17.178], [6.268, 8.345, 17.368], [6.852, 8.559, 19.255], [7.388, 5.213, 9.981], [9.076, 0.023, 16.426], [8.066, 10.065, 18.843]]}, "structure_after_r2SCAN": {"cell_angstrom": [10.5, 10.5, 30.0], "elements": "O Si O O Si Si O O O O O Si O Si O Si O O Si O O O O Si Si O Si O Si O Si O O O Si Si O O Si O O O Si O Si O Si Si Si O O O Si Si O O O Si O O O O O O O Si O O O O O O O O O Hf Hf O O O O O O O O Hf O O O O O O O Hf O O O O O O Hf Hf O O O O Hf O Hf Hf O O O Hf Hf O O O O Hf O O O Hf O Hf O O O Hf Hf Hf O Hf O Hf O Hf Hf Hf Hf O O Hf O O O Rb O Rb Rb Nb O Rb O O Nb Rb Rb O", "tags": "1000001100100110001011011011110010101011100100010011000011100010000010102122111222221221122212122111122111111221111212211121222222222211112211111111111111111111", "positions_angstrom": [[8.411, 9.458, 9.847], [5.124, 1.172, 6.451], [5.323, 3.706, 8.789], [8.865, 1.651, 6.154], [7.66, 2.62, 6.673], [10.136, 1.412, 7.124], [7.744, 1.23, 12.514], [3.694, 0.462, 10.597], [8.237, 4.099, 6.42], [4.528, 6.225, 8.795], [0.414, 8.314, 12.539], [8.641, 9.618, 8.281], [7.549, 8.554, 5.429], [3.475, 0.947, 12.141], [2.988, 2.48, 12.116], [0.167, 6.698, 8.815], [8.772, 8.165, 7.579], [3.753, 8.69, 9.256], [2.834, 9.98, 9.643], [9.89, 0.076, 8.002], [9.672, 4.272, 10.501], [4.993, 1.005, 12.758], [0.75, 8.021, 8.019], [9.815, 7.343, 11.793], [1.041, 9.777, 12.059], [2.434, 0.303, 8.315], [7.318, 8.713, 10.76], [8.263, 7.899, 11.816], [2.279, 3.534, 11.124], [3.338, 4.34, 10.206], [5.025, 7.752, 8.839], [9.002, 6.321, 5.61], [6.164, 1.9, 10.55], [10.246, 2.674, 8.152], [9.276, 1.472, 11.994], [6.013, 2.256, 8.986], [10.286, 0.265, 12.33], [3.163, 4.462, 7.392], [10.187, 2.88, 9.761], [1.377, 4.559, 12.002], [6.36, 9.808, 11.42], [3.552, 1.296, 6.071], [1.809, 5.321, 7.089], [2.382, 10.402, 12.788], [9.44, 5.14, 6.639], [1.423, 5.681, 8.642], [2.34, 0.419, 6.705], [10.261, 4.378, 12.15], [8.935, 7.883, 5.97], [7.305, 10.165, 7.556], [1.494, 9.591, 10.498], [9.806, 2.866, 12.549], [4.047, 4.688, 8.784], [1.264, 8.144, 6.47], [5.156, 1.198, 8.089], [0.493, 4.634, 6.369], [6.29, 7.767, 9.917], [6.323, 0.86, 11.824], [9.291, 1.646, 10.368], [9.471, 5.82, 8.116], [0.996, 1.225, 6.299], [10.416, 8.448, 5.566], [9.63, 5.868, 12.467], [2.024, 6.709, 6.223], [6.22, 2.295, 5.961], [6.49, 9.203, 6.508], [7.465, 2.416, 8.277], [5.609, 8.139, 7.364], [10.298, 7.172, 10.281], [2.268, 9.375, 6.182], [1.258, 2.698, 10.18], [5.518, 10.246, 5.773], [5.646, 5.018, 23.419], [1.487, 3.231, 17.934], [8.131, 10.266, 21.652], [9.606, 3.267, 23.039], [10.669, 6.781, 19.303], [6.842, 8.66, 19.825], [1.688, 6.869, 17.842], [2.881, 3.263, 21.653], [5.649, 8.515, 23.416], [8.128, 3.268, 21.656], [10.853, 3.275, 21.451], [5.649, 1.516, 23.416], [6.677, 4.973, 19.744], [7.016, 5.018, 21.946], [5.606, 10.269, 21.459], [6.945, 3.198, 17.869], [2.078, 4.797, 15.984], [2.881, 6.763, 21.655], [3.206, 1.511, 23.466], [10.901, 1.519, 23.405], [1.488, 1.446, 19.803], [1.768, 5.014, 21.938], [1.506, 8.579, 19.737], [8.46, 8.518, 23.467], [3.206, 5.011, 23.468], [3.971, -0.037, 17.729], [10.38, 4.319, 14.3], [6.671, 1.449, 19.753], [2.766, 1.55, 18.186], [1.771, 8.513, 21.936], [5.602, 6.769, 21.461], [9.459, 8.478, 19.668], [9.238, 6.893, 17.813], [4.157, 1.532, 19.634], [7.959, 1.285, 17.786], [5.625, 6.742, 14.039], [6.053, 6.881, 15.922], [1.771, 1.513, 21.935], [8.462, 1.516, 23.466], [4.41, 6.097, 17.286], [6.666, 10.158, 17.86], [10.622, 10.272, 19.322], [5.422, 3.199, 19.273], [3.206, 8.515, 23.467], [7.375, 5.407, 16.08], [8.13, 6.766, 21.657], [2.884, 10.264, 21.65], [2.78, 4.956, 17.955], [8.163, 1.184, 15.907], [9.413, 5.047, 19.576], [10.899, 5.019, 23.412], [10.552, 3.391, 19.367], [10.901, 8.515, 23.407], [9.607, 6.765, 23.04], [5.601, 3.272, 21.461], [10.854, 6.768, 21.451], [8.459, 5.016, 23.469], [4.352, 3.262, 23.045], [9.607, 10.265, 23.037], [7.018, 1.516, 21.945], [10.857, 10.267, 21.451], [4.353, 10.263, 23.042], [3.839, 8.272, 16.204], [7.97, 5.05, 18.014], [4.126, 4.913, 19.58], [5.227, 6.556, 19.397], [4.353, 6.763, 23.045], [7.019, 8.517, 21.944], [5.334, 10.289, 19.343], [9.552, 1.658, 19.121], [1.468, 5.051, 19.694], [2.783, 8.677, 17.945], [6.731, 6.868, 18.098], [9.62, 3.921, 17.229], [4.01, 3.153, 17.699], [5.628, 10.274, 15.419], [4.292, 8.384, 19.288], [7.63, 3.261, 14.769], [2.849, 6.75, 14.298], [11.124, 3.577, 15.912], [1.44, 10.252, 17.775], [9.509, 6.765, 15.17], [1.302, 1.89, 15.626], [7.451, 8.297, 16.158], [7.985, 8.495, 18.259], [6.305, 5.135, 12.058], [10.216, -0.344, 15.426], [9.208, 10.023, 17.839]]}, "run_times": ["melt and quench of 2 cells with the learned potential PET-MAD, 64 runs (160 atoms): 2,134 to 6,205 s each on 4 vCPUs (AMD EPYC, Intel Xeon).", "r²SCAN relaxation, 126 runs (160 atoms): 122 to 906 s each on 16 vCPUs (AMD EPYC, Intel Xeon).", "HSE06 single point, 4 runs (160 atoms): 405 to 897 s each on 16 vCPUs (AMD EPYC, Intel Xeon)."]}